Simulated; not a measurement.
{"series": "Sn adatoms on metals' hcp (10-10) faces", "what_changes": "the substrate's metal", "about": "These values are gathered from the members' own records, and the series may have further members that aren't given here. A pair of members is compared in the methods that have both. The methods disagree on it if two put it in opposite orders, each by more than any stated margin, and it's otherwise too close to tell if one is within that margin. Signs are counted likewise. A percentage is null where the mean size is within the margin. Agreement between methods doesn't show that they're right.", "quantities": [{"quantity": "barrier for hopping, in the easiest direction, in eV", "methods_and_checks": ["Plane-wave PAW in the DFT code. Sites and paths were searched on a learned potential that was corrected to each member's first method, and were converged in every semilocal one, while any hybrid's values are single points. A barrier for hopping is the highest saddle on the lowest route that was found from the adatom's lowest site to a copy of it, less that site's energy. On flat faces, mostly of metals, r²SCAN+rVV10's barriers have a median error of 26% against 87 measurements, which misses our mark of 20%."], "members": [{"member": "Co(10-10)", "RPBE": 0.13, "r²SCAN+rVV10": 0.062}, {"member": "Ru(10-10)", "note": "Its own record lists a doubt.", "PBEsol": 0.248, "r²SCAN+rVV10": 0.304, "RPBE": 0.238}], "agreement": {"margin": 0.02, "r²SCAN+rVV10 against RPBE": {"on_each_member's_sign": {"agree": 2, "disagree": 0}, "on_each_pair's_order": {"agree": 1, "disagree": 0}, "mean_difference": -0.001, "mean_absolute_difference_as_percent_of_the_mean_size": 36.4, "mean_absolute_difference_in_changes_between_members_as_percent_of_their_mean_size": 124.1}}}, {"quantity": "barrier for hopping, in any other direction, in eV", "methods_and_checks": ["Plane-wave PAW in the DFT code. Sites and paths were searched on a learned potential that was corrected to each member's first method, and were converged in every semilocal one, while any hybrid's values are single points. A barrier for hopping is the highest saddle on the lowest route that was found from the adatom's lowest site to a copy of it, less that site's energy. On flat faces, mostly of metals, r²SCAN+rVV10's barriers have a median error of 26% against 87 measurements, which misses our mark of 20%."], "members": [{"member": "Co(10-10)", "RPBE": 0.791, "r²SCAN+rVV10": 0.87}, {"member": "Ru(10-10)", "note": "Its own record lists a doubt.", "PBEsol": 1.158, "r²SCAN+rVV10": 1.18, "RPBE": 0.97}], "agreement": {"margin": 0.02, "r²SCAN+rVV10 against RPBE": {"on_each_member's_sign": {"agree": 2, "disagree": 0}, "on_each_pair's_order": {"agree": 1, "disagree": 0}, "mean_difference": 0.144, "mean_absolute_difference_as_percent_of_the_mean_size": 16.4, "mean_absolute_difference_in_changes_between_members_as_percent_of_their_mean_size": 73.2}}}, {"quantity": "adsorption energy, in eV", "methods_and_checks": ["Plane-wave PAW in the DFT code. Sites and paths were searched on a learned potential that was corrected to each member's first method, and were converged in every semilocal one, while any hybrid's values are single points. An adsorption energy is from the clean slab and the free atom, and is negative where the atom binds. Against 26 measured adsorption energies of metal atoms, nearly all on metals, r²SCAN+rVV10's median error is 26% (0.53 eV; always guessing the measured median gives 15%), and it binds too strongly in 21. That misses our mark of 10%."], "members": [{"member": "Co(10-10)", "RPBE": -3.887, "r²SCAN+rVV10": -4.576}, {"member": "Ru(10-10)", "note": "Its own record lists a doubt.", "PBEsol": -5.475, "r²SCAN+rVV10": -5.388, "RPBE": -4.462}], "agreement": {"margin": 0.02, "all methods": {"on_each_member's_sign": {"agree": 2, "disagree": 0}, "on_each_pair's_order": {"agree": 1, "disagree": 0}}, "r²SCAN+rVV10 against RPBE": {"on_each_member's_sign": {"agree": 2, "disagree": 0}, "on_each_pair's_order": {"agree": 1, "disagree": 0}, "mean_difference": -0.807, "mean_absolute_difference_as_percent_of_the_mean_size": 19.3, "mean_absolute_difference_in_changes_between_members_as_percent_of_their_mean_size": 41.2}}}]}